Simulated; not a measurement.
{"series": "Reduction of Mo(V) with n × fluoride, at a net charge of 0, to Mo(IV), with a proton for each electron", "what_changes": "the number of ligands, n", "about": "These values are gathered from the members' own records, and the series may have further members that aren't given here. A pair of members is compared in the methods that have both. The methods disagree on it if two put it in opposite orders, each by more than any stated margin, and it's otherwise too close to tell if one is within that margin. Signs are counted likewise. A percentage is null where the mean size is within the margin. Agreement between methods doesn't show that they're right.", "quantities": [{"quantity": "standard potential against the hydrogen electrode, in V, with 12 outer waters", "methods_and_checks": ["Single points in def2-TZVPD and SMD water, with any CCSD(T) in a local approximation (DLPNO) and near its basis limit, on B3LYP-D4's structures and vibrations of the lowest forms that a learned potential proposed, at 25 °C. Any CCSD(T) has ωB97M-V's outer waters. All methods share their arrangements, which scatter by about 6 kJ/mol a solute, so small differences between members may be chance. Against 76 potentials that were measured, or follow from measured constants, ωB97M-V's values with 12 outer waters were 0.20 V off on average (34% of their mean size), with a mean error of +0.12. The other methods' average misses were: PBE0-D3(BJ) 0.19, r²SCAN-D4 0.31, CCSD(T) 0.08 (on 12). Between like-charged cases that differ only in the ion or the ligand, the 104 changes were off by 35% of their measured mean size, and 96% of the 83 of 0.2 V or more had the right sign. Within one oxidation state, the 46 changes were off by 14% of their measured mean size, and 100% of the 35 of 0.2 V or more had the right sign. The check of ωB97M-V, whose marks were 0.3 V, 50% and 85%, was passed."], "members": [{"member": "n = 1", "note": "[MoOF(OH)₂(H₂O)₂] + H⁺ + e⁻ ⇌ [MoF(OH)₃(H₂O)₂].", "ωB97M-V": -0.28, "PBE0-D3(BJ)": -0.36, "r²SCAN-D4": -0.64}, {"member": "n = 2", "note": "[MoOF₂(OH)(H₂O)₂] + H⁺ + e⁻ ⇌ [MoF₂(OH)₂(H₂O)₂]. Its record lists a doubt.", "ωB97M-V": -0.18, "PBE0-D3(BJ)": -0.29, "r²SCAN-D4": -0.57}, {"member": "n = 3", "note": "[MoOF₃(H₂O)₂] + H⁺ + e⁻ ⇌ [MoF₃(OH)(H₂O)₂].", "ωB97M-V": -0.2, "PBE0-D3(BJ)": -0.3, "r²SCAN-D4": -0.58}], "agreement": {"margin": 0.05, "all methods": {"on_each_member's_sign": {"agree": 3, "disagree": 0}, "on_each_pair's_order": {"agree": 2, "disagree": 0, "too_close_to_tell": 1}}, "PBE0-D3(BJ) against ωB97M-V": {"on_each_member's_sign": {"agree": 3, "disagree": 0}, "on_each_pair's_order": {"agree": 2, "disagree": 0, "too_close_to_tell": 1}, "mean_difference": -0.0967, "mean_absolute_difference_as_percent_of_the_mean_size": 43.9, "mean_absolute_difference_in_changes_between_members_as_percent_of_their_mean_size": 30.0}, "r²SCAN-D4 against ωB97M-V": {"on_each_member's_sign": {"agree": 3, "disagree": 0}, "on_each_pair's_order": {"agree": 2, "disagree": 0, "too_close_to_tell": 1}, "mean_difference": -0.377, "mean_absolute_difference_as_percent_of_the_mean_size": 171.2, "mean_absolute_difference_in_changes_between_members_as_percent_of_their_mean_size": 30.0}}}, {"quantity": "standard potential against the hydrogen electrode, in V, with no outer waters", "methods_and_checks": ["Single points in def2-TZVPD and SMD water, with any CCSD(T) in a local approximation (DLPNO) and near its basis limit, on B3LYP-D4's structures and vibrations of the lowest forms that a learned potential proposed, at 25 °C. Each species' form was chosen by ωB97M-V, allowing for outer waters, and so needn't be its lowest without them, or in another method. Against 76 potentials that were measured, or follow from measured constants, ωB97M-V's values with no outer waters were 0.47 V off on average (83% of their mean size), with a mean error of +0.43. The other methods' average misses were: PBE0-D3(BJ) 0.36, r²SCAN-D4 0.27, LC-ωPBE-D3(BJ) 0.44, CCSD(T) 0.29 (on 12). Between like-charged cases that differ only in the ion or the ligand, the 104 changes were off by 29% of their measured mean size, and 99% of the 83 of 0.2 V or more had the right sign. Within one oxidation state, the 46 changes were off by 18% of their measured mean size, and 100% of the 35 of 0.2 V or more had the right sign. The check of ωB97M-V, whose marks were 0.3 V, 50% and 85%, was missed."], "members": [{"member": "n = 1", "note": "[MoOF(OH)₂(H₂O)₂] + H⁺ + e⁻ ⇌ [MoF(OH)₃(H₂O)₂].", "ωB97M-V": -0.25, "PBE0-D3(BJ)": -0.34, "r²SCAN-D4": -0.61, "LC-ωPBE-D3(BJ)": -0.2}, {"member": "n = 2", "note": "[MoOF₂(OH)(H₂O)₂] + H⁺ + e⁻ ⇌ [MoF₂(OH)₂(H₂O)₂]. Its record lists a doubt.", "ωB97M-V": -0.13, "PBE0-D3(BJ)": -0.21, "r²SCAN-D4": -0.48, "LC-ωPBE-D3(BJ)": -0.07}, {"member": "n = 3", "note": "[MoOF₃(H₂O)₂] + H⁺ + e⁻ ⇌ [MoF₃(OH)(H₂O)₂].", "ωB97M-V": -0.16, "PBE0-D3(BJ)": -0.24, "r²SCAN-D4": -0.51, "LC-ωPBE-D3(BJ)": -0.1}, {"member": "n = 4", "note": "[MoOF₃(HF)(H₂O)] + H⁺ + e⁻ ⇌ [MoF₄(H₂O)₂]. Its record lists a doubt.", "ωB97M-V": 0.38, "PBE0-D3(BJ)": 0.26, "r²SCAN-D4": 0.02, "LC-ωPBE-D3(BJ)": 0.49}], "agreement": {"margin": 0.05, "all methods": {"on_each_member's_sign": {"agree": 3, "disagree": 0, "too_close_to_tell": 1}, "on_each_pair's_order": {"agree": 5, "disagree": 0, "too_close_to_tell": 1}}, "PBE0-D3(BJ) against ωB97M-V": {"on_each_member's_sign": {"agree": 4, "disagree": 0}, "on_each_pair's_order": {"agree": 5, "disagree": 0, "too_close_to_tell": 1}, "mean_difference": -0.0925, "mean_absolute_difference_as_percent_of_the_mean_size": 40.2, "mean_absolute_difference_in_changes_between_members_as_percent_of_their_mean_size": 6.8}, "r²SCAN-D4 against ωB97M-V": {"on_each_member's_sign": {"agree": 3, "disagree": 0, "too_close_to_tell": 1}, "on_each_pair's_order": {"agree": 5, "disagree": 0, "too_close_to_tell": 1}, "mean_difference": -0.355, "mean_absolute_difference_as_percent_of_the_mean_size": 154.3, "mean_absolute_difference_in_changes_between_members_as_percent_of_their_mean_size": 2.1}, "LC-ωPBE-D3(BJ) against ωB97M-V": {"on_each_member's_sign": {"agree": 4, "disagree": 0}, "on_each_pair's_order": {"agree": 5, "disagree": 0, "too_close_to_tell": 1}, "mean_difference": 0.07, "mean_absolute_difference_as_percent_of_the_mean_size": 30.4, "mean_absolute_difference_in_changes_between_members_as_percent_of_their_mean_size": 9.4}}}]}